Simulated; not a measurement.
{"formula": "GeAs", "space_group": "I4mm", "property": "relaxed structure and formation energy", "method": {"name": "r²SCAN", "program": "dft", "known_error": "On compounds other than oxides and halides in our tests, it missed measured formation enthalpies by 0.06 eV per atom and volumes by 1.6% on average. Its competing phases and elements may have used one too. Put on one zero, their energies agreed within 0.13 meV per atom in nine of ten, but about one magnetic run in fifty ended in another state."}, "notes": ["A learned potential took the relaxation's first steps, and DFT finished it. No distortion of lower symmetry was looked for, except any that an order of spins or orbitals brings, so the crystal may be unstable against one.", "The hull is built from a list of measured and predicted phases of these elements, in the same method. Most of those were relaxed by a learned potential and then loosely by DFT, which in a few left the potential's cell as it was.", "The states at the Fermi level are averaged over about 0.1 eV.", "A real form can lie above another if it is made at high pressure or temperature. DFT can also misrank two forms, as r²SCAN puts rutile above anatase, and hcp Co above bcc."], "structure": {"cell": {"a": 3.696, "c": 5.972}, "sites": [["Ge", "2a", 0, 0, 0], ["As", "2a", 0, 0, 0.4172]], "relaxed_in": "r²SCAN", "before_relaxation": {"source": "a calculated one from the Materials Project", "space_group": "I4mm", "cell": {"a": 3.733, "c": 6.058}, "sites": [["Ge", "2a", 0, 0, 0], ["As", "2a", 0, 0, 0.4179]]}}, "values": {"formation_energy_eV_per_atom": 0.089, "energy_above_hull_meV_per_atom": 149, "cohesive_energy_eV_per_atom": 3.29, "band_gap_eV": 0.0, "states_at_fermi_level_per_eV_per_atom": 0.24, "unenhanced_sommerfeld_coefficient_mJ_per_K2_per_mol_of_atoms": 0.56, "density_g_per_cm3": 6.01, "volume_Å3_per_atom": 20.39, "magnetic_order": "none", "dimensions_of_bonding": 3, "is_polar": true, "nearest_neighbours_Å": {"Ge–As": 2.49}, "neighbours": {"Ge": "5 As (1 at 2.49 and 4 at 2.66 Å) [GeAs₅ square pyramid]", "As": "5 Ge (1 at 2.49 and 4 at 2.66 Å)"}, "shortest_distances_of_other_pairs_Å": {"Ge–Ge": 3.7}, "lowest_mixture_of_other_formulas": [{"formula": "GeAs2", "space_group": "Pbam", "share_of_atoms": 0.75, "formation_energy_eV_per_atom": -0.064, "structure_is_from": "the Materials Project"}, {"formula": "Ge", "share_of_atoms": 0.25}], "energy_above_that_mixture_meV_per_atom": 137}, "measured": ["Measured on GeAs (monoclinic layered, C2/m): band gap 0.8 eV (single crystal, 77 K, scanning tunnelling spectroscopy).", "Measured: density 6.1 g/cm³ (tetragonal high-pressure phase (distorted NaCl), quenched, X-ray density)."], "notes_on_the_results": {"notes": ["The formation energy is relative to diamond Ge and black As (not its usual form).", "The crystal lies 149 meV per atom above another structure of this formula, one from the Materials Project in space group C2/m, whose strongest bonds, judged by their lengths, form layers. That structure has a formation energy of −0.061 eV per atom and 24.7 Å³ per atom, and is listed with 12 atoms in its primitive cell. On its own mesh of k-points, that structure's gap is 1.0 eV in r²SCAN (a full calculation, which looks between those k-points, may find it up to 1 eV narrower, or closed). The Materials Project or the COD lists a sample in that space group.", "The relaxed crystal is itself among the listed phases, one from the Materials Project, and the Materials Project or the COD lists a sample in its space group.", "No moments survive from a start with parallel spins."]}, "run_times": {"relaxation_and_ground_state": ["r²SCAN single point, 3 runs (2 atoms): from 5 s (200 k-points, spin-polarised) to 10 s (12×12×12 k-mesh, spin-polarised, light settings) on 4 vCPUs (AMD EPYC), summing to 22 s.", "r²SCAN relaxation, 2 runs (2 atoms): 8 s (2,400 k-points, 3 steps) and 22 s (5,488 k-points, 7 steps) on 4 vCPUs (AMD EPYC).", "r²SCAN single point with band energies (2 atoms, 1,024 k-points, bands at 463 k-points): 12 s on 4 vCPUs (AMD EPYC).", "Together these used 4.3 vCPU-minutes."]}}